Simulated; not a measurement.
{"reaction": "AlH2(SiH3) → AlH + SiH4", "what": "Reductive elimination of H–SiH3 from dihydrido(silyl)aluminium, in the gas", "ligands": {"SiH3": "silyl"}, "about": "Each species is calculated as one uncharged molecule in vacuum, in its lowest form found, whatever its form in a real solid, liquid or vapour. Molecules are chosen to fill series, and some have never been made.", "series": ["Reductive elimination of H–SiH3 from MH2(SiH3), in the gas", "Reductive elimination of H–X from AlH2X, in the gas"], "method": {"program": "The DFT code, in Gaussian basis sets, with all electrons and scalar relativity (X2C).", "structures": "Shapes, conformers and spins were searched with the learned potential OrbMol-v2. The lowest few of each spin were then relaxed in PBE0-D3(BJ), which also gave the harmonic vibrations. That used x2c-TZVPPall on C and H, and the energies' basis on other atoms.", "energies": "Single points on those structures, each with a search for lower electronic states, in x2c-TZVPPall (quadruple zeta from K on) with added diffuse functions, and with no counterpoise correction. Open shells are unrestricted, and so is a singlet where that lowers it. Each species has the spin that is lowest in ωB97M-V, which is the main method. ωB97M(2) is a double hybrid.", "CCSD(T)": "On restricted Hartree–Fock orbitals, in x2c-TZVPPall, plus MP2's change on going to x2c-QZVPPall with added diffuse functions. Hf to Hg instead have cc-pwCVTZ-PP and cc-pwCVQZ-PP, with core potentials. The valence is correlated, with any shells just under it, and the rest is frozen. It isn't extrapolated to a complete basis.", "thermal_terms": "An ideal gas at 1 bar, of rigid rotors with PBE0-D3(BJ)'s unscaled harmonic vibrations. The entropy of modes under about 100 cm⁻¹ is damped by Grimme's formula. Only one conformer counts, so entropies and free energies of floppy molecules are rough. All the methods share these terms, and the spin–orbit shift.", "charges_and_bond_orders": "Intrinsic charges and spin populations come from the DFT code's own form of intrinsic atomic orbitals, and bond orders are Wiberg–Mayer indices in similar orbitals.", "spin_orbit_coupling": "Only degenerate radicals' first-order lowering is counted, from their PBE0 orbitals, or for a free atom from the DFT code's built-in PBE atom."}, "check_against_measurements": "This reaction counts as unchecked, as the check had too few cases like it. On 16 measured enthalpies of reductive elimination (of H2, CH4, SiH4 or a halogen, mostly from groups 13 and 14), ωB97M-V is off by a mean of 11 kJ/mol (3.7%), and passes the marks that were set beforehand.", "check_of_the_search": "Of 139 random reactions that were searched again, with 2.5 times the effort and other random starts, 0 of 263 species and 2 of 32 saddles came out over 4 kJ/mol lower. The largest fall in a barrier was 41 kJ/mol (13%). The reaction enthalpies moved by a mean of 0.1 kJ/mol (0.04%). That leaves out 1 whose repeat hadn't ended.", "products_less_reactants": {"enthalpy_at_298_K_kJ_per_mol": {"ωB97M-V": 102.1, "PBE0-D3(BJ)": 126.4, "r²SCAN-D4": 134.5, "ωB97M(2)": 103.6, "CCSD(T)": 107.3}, "agreement": "The 5 values agree on its sign. They span 32 kJ/mol, or 32% of ωB97M-V's.", "its_parts_kJ_per_mol": {"ωB97M-V electronic energy": 104.8, "spin–orbit shift": 0.0, "PBE0-D3(BJ) zero-point energy": -5.1, "heating to 298 K": 2.4}, "PBE0-D3(BJ)_entropy_at_298_K_J_per_mol_K": 96, "ωB97M-V_Gibbs_energy_at_1_bar_kJ_per_mol": {"298 K": 74, "500 K": 54, "700 K": 35}, "D3(BJ)_dispersion's_part_of_PBE0's_value_kJ_per_mol": 4.1}, "barrier": {"path": "One step, in the reactant's spin, in which a hydrogen moves from the centre to the ligand, which leaves. No other mechanism was searched, and one may be faster.", "search": "It's the lowest found in 16 tries with the learned potential OrbMol-v2, refined in PBE0-D3(BJ). It was followed downhill to both sides in PBE0-D3(BJ) too.", "check_against_measurements": "This reaction counts as unchecked, as the check had too few cases like it. A check on 9 measured activation energies (of β-hydride elimination from alkyls of B, Al and Ga, and of the decay of SiH4, Si2H6 and GeH4) missed its marks, as only 5 gave a saddle in PBE0. With ωB97M-V added for such saddles, 9 of the same cases give one, and ωB97M-V is off by a mean of 10 kJ/mol (6.3%), and most on Si2H6, whose saddle lies under its products. Its changes between like molecules are 83% off, and too few are clear for a verdict.", "from_the_separate_reactants_to_the_saddle_without_tunnelling": {"enthalpy_at_298_K_kJ_per_mol": {"ωB97M-V": 175.3, "PBE0-D3(BJ)": 168.0, "r²SCAN-D4": 165.4, "ωB97M(2)": 183.2, "CCSD(T)": 179.3}, "agreement": "The 5 values agree on its sign. They span 18 kJ/mol, or 10% of ωB97M-V's.", "its_parts_kJ_per_mol": {"ωB97M-V electronic energy": 179.0, "spin–orbit shift": 0.0, "PBE0-D3(BJ) zero-point energy": -1.8, "heating to 298 K": -1.9}, "PBE0-D3(BJ)_entropy_at_298_K_J_per_mol_K": -13, "ωB97M-V_Gibbs_energy_at_1_bar_kJ_per_mol": {"298 K": 179, "500 K": 182, "700 K": 186}, "D3(BJ)_dispersion's_part_of_PBE0's_value_kJ_per_mol": -0.6}, "saddle_in_PBE0-D3(BJ)": {"imaginary_wavenumber_cm⁻¹": 429, "breaking": [{"bond": "Al–H", "length_Å": 1.79, "order": 0.6}, {"bond": "Al–Si", "length_Å": 2.435, "order": 0.83}], "forming": [{"bond": "Si–H", "length_Å": 1.786, "order": 0.34}], "moving_hydrogen's_intrinsic_charge_e": -0.13, "centre's_intrinsic_charge_e": 0.3, "atoms_Å": "Al 0.000 0.000 0.000; H -1.238 0.148 -0.986; H 0.979 0.662 -1.344; Si 2.364 0.538 -0.223; H 3.094 0.145 1.029; H 3.065 -0.190 -1.314; H 2.496 2.017 -0.310"}}, "rates": {"method": "Transition-state theory for this one path, with no tunnelling or recrossing. It's capped where the step or its reverse would outrun the collisions of hard spheres 5 Å across. It's the forward rate alone, in the high-pressure limit, so a small molecule at a reactor's pressure can be far slower, and a surface far faster. The rates aren't checked against measurements, and an error of 10 kJ/mol changes one 8-fold at 300 °C. The methods share their entropies, whose error can be tenfold too, and isn't in the spread.", "200 °C": {"log10_of_the_rate_per_s": {"ωB97M-V": -7.1, "PBE0-D3(BJ)": -6.3, "r²SCAN-D4": -6.0, "ωB97M(2)": -7.9, "CCSD(T)": -7.5}, "spread_across_methods_in_powers_of_ten": 2.0, "in_ωB97M-V": {"set_by": "the saddle", "ΔH_kJ_per_mol": 174, "log10_of_the_prefactor_of_exp(−ΔH/RT)_per_s": 12.1}}, "300 °C": {"log10_of_the_rate_per_s": {"ωB97M-V": -3.6, "PBE0-D3(BJ)": -3.0, "r²SCAN-D4": -2.7, "ωB97M(2)": -4.4, "CCSD(T)": -4.0}, "spread_across_methods_in_powers_of_ten": 1.6, "in_ωB97M-V": {"set_by": "the saddle", "ΔH_kJ_per_mol": 173, "log10_of_the_prefactor_of_exp(−ΔH/RT)_per_s": 12.1}}, "400 °C": {"log10_of_the_rate_per_s": {"ωB97M-V": -1.2, "PBE0-D3(BJ)": -0.7, "r²SCAN-D4": -0.5, "ωB97M(2)": -1.8, "CCSD(T)": -1.5}, "spread_across_methods_in_powers_of_ten": 1.4, "in_ωB97M-V": {"set_by": "the saddle", "ΔH_kJ_per_mol": 172, "log10_of_the_prefactor_of_exp(−ΔH/RT)_per_s": 12.1}}}, "species": [{"species": "AlH2(SiH3)", "name": "dihydrido(silyl)aluminium", "formula": "H5AlSi", "spin": "singlet", "starts_relaxed": {"by the learned potential": 24, "by DFT, until clearly higher": 3}, "in_PBE0-D3(BJ)": {"bonds_to_the_centre": [{"ligand": "H", "count": 2, "distances_Å": {"Al–H": 1.588}, "bond_order": 0.93, "relaxed_force_constant_N_per_m": 207, "ligand's_intrinsic_charge_e": -0.22}, {"ligand": "SiH3", "count": 1, "distances_Å": {"Al–Si": 2.456}, "bond_order": 0.97, "relaxed_force_constant_N_per_m": 131, "ligand's_intrinsic_charge_e": -0.15}], "angles_degrees": {"H–Al–H": [119], "H–Al–Si": [119, 122]}, "centre's_charge_e": {"intrinsic": 0.59, "Bader": 2.12}, "dipole_moment_D": 0.22, "highest_filled_level_eV": -7.61, "orbital_gap_eV": 5.49, "zero_point_energy_kJ_per_mol": 96.1, "entropy_at_298_K_J_per_mol_K": 297, "strongest_harmonic_infrared_bands_[cm⁻¹,km/mol]": [[583, 107], [763, 494], [1902, 167], [1913, 232], [2188, 143]], "atoms_Å": "Al 0.000 0.000 0.000; H -0.950 -1.254 0.216; H -0.626 1.349 -0.554; Si 2.390 -0.192 0.528; H 2.584 -0.546 1.964; H 3.017 -1.284 -0.272; H 3.161 1.054 0.266"}}, {"species": "AlH", "name": "aluminium monohydride", "formula": "HAl", "spin": "singlet", "spins_tried": ["singlet", "triplet"], "starts_relaxed": {"by the learned potential": 14, "by DFT, until clearly higher": 2}, "in_PBE0-D3(BJ)": {"bonds_to_the_centre": [{"ligand": "H", "count": 1, "distances_Å": {"Al–H": 1.665}, "bond_order": 0.94, "relaxed_force_constant_N_per_m": 153, "ligand's_intrinsic_charge_e": -0.26}], "centre's_charge_e": {"intrinsic": 0.26, "Bader": 0.78}, "dipole_moment_D": 0.12, "highest_filled_level_eV": -5.83, "orbital_gap_eV": 4.01, "zero_point_energy_kJ_per_mol": 9.8, "entropy_at_298_K_J_per_mol_K": 188, "strongest_harmonic_infrared_bands_[cm⁻¹,km/mol]": [[1635, 704]], "atoms_Å": "Al 0.000 0.000 0.000; H -1.273 0.524 0.938"}}, {"species": "SiH4", "name": "silane", "formula": "H4Si", "smiles": "[SiH4]", "spin": "singlet"}], "run_times": ["search over shapes, conformers and spins, with the learned potential OrbMol-v2, 3 runs (2 to 7 atoms): 10 to 24 s each on 4 vCPUs (AMD EPYC, Intel Xeon).", "PBE0-D3(BJ) relaxations and vibrations, in the DFT code, 3 runs (2 to 7 atoms): 10 to 64 s each on 4 vCPUs (AMD EPYC).", "single points in four functionals, with PBE0's charges and bond orders, in the DFT code, 4 runs (2 to 7 atoms): 12 to 48 s each on 4 vCPUs (AMD EPYC).", "CCSD(T) in a triple-zeta basis, and MP2 in a quadruple-zeta one, in the DFT code, 2 runs (7 atoms): 12 to 13 s each on 8 vCPUs (AMD EPYC).", "CCSD(T) in a triple-zeta basis, and MP2 in a quadruple-zeta one, in the DFT code, 2 runs (2 to 5 atoms): 5 to 6 s each on 4 vCPUs (AMD EPYC).", "search for the saddle point, with the learned potential OrbMol-v2 (7 atoms): 70 s on 4 vCPUs (AMD EPYC).", "PBE0-D3(BJ) saddle search and vibrations, in the DFT code (7 atoms): 98 s on 4 vCPUs (AMD EPYC)."]}